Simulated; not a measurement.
{"formula": "TlAcI", "space_group": "P-3m1", "property": "spin–orbit splittings at the band edges", "method": {"name": "r²SCAN with spin–orbit coupling", "program": "dft", "known_error": "In our tests on 11 semiconductors with no atom heavier than tellurium, r²SCAN's split-off energies were typically 5% under the measured ones (in Carrier and Wei, arXiv:cond-mat/0403409), while its gaps are usually too narrow, and its spin splittings have had only one test against measurement (Sakano et al., arXiv:1205.3005)."}, "notes": ["The bands, and so the gap, were made self-consistent with spin–orbit coupling, with no atom moved.", "The crystal has an inversion, which with time reversal keeps every level twofold, so no band's spins are split.", "The remaining notes are on the crystal's structure and ground state.", "With spin–orbit coupling a gap in r²SCAN+rVV10 is usually too narrow, so it needn't be nearer the real one than the gap without."], "caution": "The crystal's structure or ground state is in some doubt; see the notes after the results.", "values": {"r²SCAN_gap_without_the_coupling_eV": 0.49, "r²SCAN_gap_with_the_coupling_eV": 0.36, "valence_top_at": "A", "conduction_bottom_at": "A", "valence_spin_splitting_meV": 0, "valence_spin_splitting_coefficient_α_eV_Å": 0, "conduction_spin_splitting_meV": 0, "conduction_spin_splitting_coefficient_α_eV_Å": 0}, "structure": {"cell": {"a": 4.813, "c": 11.821}, "sites": [["Tl", "2d", "1/3", "2/3", 0.0456], ["Ac", "2c", 0, 0, 0.193], ["I", "2d", "1/3", "2/3", 0.6364]], "relaxed_in": "r²SCAN+rVV10", "starting_structure": "a calculated one from the Open Quantum Materials Database"}, "ground_state": {"method": "r²SCAN+rVV10", "program": "dft", "energy_above_hull_meV_per_atom": 0, "magnetic_order": "none"}, "notes_on_the_results": {"notes": ["Without the coupling, the valence edge at A has three levels within 419 meV. With it, the second pair of levels there lies 268 meV lower than the first, and the third 1.11 eV lower. The closest fit to one threefold level has a split-off energy of 928 meV. That doesn't count as a value, since levels so far apart may be unrelated, and fit by chance.", "Without the coupling, the conduction edge isn't a threefold level that lies clear of the other bands, so it gets no split-off energy.", "The remaining notes are on the crystal's structure and ground state.", "The crystal's relaxation began in space group C2/m with 6 atoms in the primitive cell, and ended within 0.03 Å of the higher symmetry of space group P-3m1.", "In r²SCAN+rVV10, a gap as narrow as this crystal's is often half the real one, or less."]}, "run_times": {"this_property": ["r²SCAN single point, 2 runs (6 atoms): 10 s (50 k-points) and 41 s (192 k-points) on 4 vCPUs (Intel Xeon).", "r²SCAN single point with band energies (6 atoms, 128 k-points, bands at 165 k-points): 20 s on 16 vCPUs (Intel Xeon).", "r²SCAN single point with band energies, 2 runs (6 atoms, 128 k-points): 42 s (bands at 15 k-points) and 44 s (bands at 32 k-points) on 4 vCPUs (Intel Xeon).", "r²SCAN+SOC single point with band energies (6 atoms, 72 k-points, with a search for the band edges over many further k-points): 4.0 min on 16 vCPUs (Intel Xeon).", "Together these used 79 vCPU-minutes."]}}